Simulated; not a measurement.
{"material": "VRh₃ on α-Ga₂O₃(0001)", "family": "contacts to zinc oxide and gallium oxide", "design": {"semiconductor": "alpha-Ga2O3", "face": "(0001)", "contact": "VRh3"}, "name": "VRh₃ on α-Ga₂O₃(0001)", "semiconductor": "alpha-Ga2O3", "semiconductor_face": "(0001)", "contact": "VRh3", "contact_structure": "relaxed from COD 1523066", "contact_space_group": "Pm-3m", "spin": "none, so any magnetic order is left out", "terminating_element": null, "segregated_element": null, "method": "Periodic cells of alternating semiconductor and contact, each with two interfaces and its own orientation of the contact, which takes the strain. The learned potential PET-MAD chose each cell's endings and arrangement. Our DFT code then relaxed all but the semiconductor's middle in r²SCAN (PAW, 480 eV). A barrier joins r²SCAN's Fermi level to the bulk's HSE06 band edges through the electrostatic potential in that middle, with spin–orbit coupling in the valence edge. It and the interface energy are means of the cell's two interfaces. The interface energy is against the bulk semiconductor and the strained contact, whose strain energy is the learned potential's, at the chemical potentials given, which are in the middle of any range that is left free, and against the pure element for any added atoms. That with no reservoir has each cell at the potentials that favour it least, of those that the two crystals allow. A relaxation has settled once its forces are under 0.12 eV/Å and the next step promises under 0.03 eV, or once they are under 0.35 eV/Å and two steps have gained under 0.03 eV.", "check_against_measurements": {"summary": "This method failed its comparison with measurements on such contacts. Against published electron barriers of 28 contacts on ZnO and β-Ga₂O₃, it was 0.57 eV off (root mean square), and 0.28 eV too low on average. The difference between two contacts was 0.75 eV off, which is worse than the 0.25 eV of predicting none, as it makes barriers vary with the metal far more than measured ones do. Compounds and interface energies are unchecked. That comparison came before the search was made to favour stoichiometric faces, and a rerun of most of its cases was still worse than predicting none. The calculated gaps of ZnO and β-Ga₂O₃ are only 2.50 and 4.19 eV, against a measured 3.35 (as quoted in Allen's thesis, University of Canterbury, 2008) and 4.88 (as quoted by Mock et al., Physical Review B 96, 245205, 2017), so hole barriers are probably too low. So these values are this method's, and aren't known to be a real contact's.", "properties": {}}, "notes": ["every interface is clean and at 0 K; the search lets the outer 3 to 4 Å of each crystal mix, which for a reactive metal can take up most or all of the contact, as that may be only 11 Å thick", "the search is short and can miss the lowest arrangement, and the barriers have no image lowering or band bending", "the k-mesh is shifted to leave out the zone's centre, so states at a band's very edge aren't sampled; a negative barrier means that the Fermi level lies in the band, and its size is rough", "VASP supplied the band edges' small steps from the k-mesh to the true extrema, and the spin–orbit shift", "in choosing the cells, any more or less O than a stoichiometric face has was priced at whichever end of the semiconductor's range of chemical potentials favours it least"], "caution": "Some of these results are doubtful; see the notes after them.", "electron_barrier_eV": 0.94, "hole_barrier_eV": 3.68, "hse06_band_gap_eV": 4.62, "interface_energy_J_per_m2": 1.26, "interface_energy_with_no_reservoir_J_per_m2": 1.43, "values_are": "means over the cells", "cells_without_a_result": 0, "barrier_standard_error_eV": 0.48, "barrier_standard_error_is": "from the difference between a cell's two interfaces", "chemical_potentials_against_the_elements_eV": {"Ga": -2.59, "O": -1.72, "V": -0.83, "Rh": -0.28}, "cells": [{"contact_face": "(100)", "contact_strains_percent": [-2.9, -6.6], "area_angstrom2": 64.5, "formula": "Ga54O81Rh59V22", "electron_barrier_eV": 0.97, "hole_barrier_eV": 3.65, "interface_energy_J_per_m2": 2.11, "rough_electron_barriers_at_the_semiconductors_upper_and_lower_faces_from_the_field_in_its_middle_eV": [1.94, 0.01], "k_mesh": [6, 2, 1], "largest_force_eV_per_angstrom": 0.065, "relaxation_settled": true, "thickest_mixed_layer_angstrom": 0.0, "contact_atoms": 81, "contact_atoms_over_3.6_angstrom_from_the_semiconductors": 60, "structure_from_the_learned_potential": {"lattice_angstrom": [[4.984, 0.0, 0.0], [-2.492, 12.95, 0.0], [-1.204, 1.318, 37.565]], "species": ["Rh", "Rh", "Rh", "Rh", "Rh", "Rh", "Rh", "Rh", "Rh", "Rh", "V", "Rh", "Rh", "Rh", "Rh", "Rh", "V", "V", "V", "V", "V", "Ga", "Ga", "Ga", "O", "O", "O", "O", "O", "O", "O", "O", "O", "Ga", "Ga", "Ga", "Ga", "Ga", "Ga", "O", "O", "O", "O", "O", "O", "O", "O", "O", "Ga", "Ga", "Ga", "Ga", "Ga", "Ga", "O", "O", "O", "O", "O", "O", "O", "O", "O", "Ga", "Ga", "Ga", "Ga", "Ga", "Ga", "O", "O", "O", "O", "O", "O", "O", "O", "O", "Ga", "Ga", "Ga", "Ga", "Ga", "Ga", "O", "O", "O", "O", "O", "O", "O", "O", "O", "Ga", "Ga", "Ga", "Ga", "Ga", "Ga", "O", "O", "O", "O", "O", "O", "O", "O", "O", "Ga", "Ga", "Ga", "Ga", "Ga", "Ga", "O", "O", "O", "O", "O", "O", "O", "O", "O", "Ga", "Ga", "Ga", "Ga", "Ga", "Ga", "O", "O", "O", "O", "O", "O", "O", "O", "O", "Ga", "Ga", "Ga", "Ga", "Ga", "Ga", "O", "O", "O", "O", "O", "O", "O", "O", "O", "Ga", "Ga", "Ga", "V", "Rh", "Rh", "Rh", "Rh", "Rh", "Rh", "Rh", "Rh", "Rh", "V", "V", "V", "Rh", "V", "Rh", "Rh", "Rh", "Rh", "V", "Rh", "Rh", "Rh", "Rh", "Rh", "Rh", "Rh", "Rh", "Rh", "Rh", "V", "V", "V", "V", "V", "Rh", "Rh", "Rh", "Rh", "Rh", "Rh", "Rh", "Rh", "Rh", "Rh", "Rh", "Rh", "Rh", "Rh", "Rh", "V", "V", "V", "V", "V", "Rh", "Rh", "Rh", "Rh", "Rh"], "cartesian_positions_angstrom": [[0.298, 3.539, -14.106], [0.649, 11.123, -14.17], [2.771, 3.541, -14.054], [0.085, 8.545, -14.041], [2.63, 6.27, -13.813], [2.573, 9.071, -13.901], [-1.833, 11.663, -13.802], [2.443, 0.751, -13.74], [0.16, 5.958, -13.233], [4.888, 1.16, -13.192], [-1.23, 7.614, -12.128], [-0.66, 10.1, -11.934], [1.682, 2.569, -11.837], [1.365, 11.987, -11.838], [1.31, 7.941, -11.798], [4.117, 3.828, -11.788], [1.984, 5.214, -11.571], [-1.221, 12.882, -11.551], [3.575, 1.349, -11.078], [2.42, 9.957, -10.597], [-0.145, 5.758, -10.505], [2.576, 7.242, -9.784], [0.025, 11.287, -9.793], [0.184, 2.975, -9.725], [1.688, 5.562, -9.442], [-1.006, 12.872, -9.484], [4.071, 1.375, -9.202], [-1.022, 9.956, -8.954], [-0.7, 7.021, -8.919], [1.719, 11.244, -8.957], [1.741, 8.71, -8.908], [-0.675, 4.492, -8.865], [1.786, 2.76, -8.848], [2.489, 12.87, -8.244], [2.517, 4.332, -8.14], [0.01, 8.594, -8.094], [2.499, 1.502, -7.613], [2.496, 10.023, -7.547], [-0.074, 5.73, -7.444], [0.917, 12.941, -6.938], [0.739, 1.266, -6.849], [0.777, 7.267, -6.764], [3.176, 5.636, -6.743], [-1.729, 11.638, -6.796], [3.297, 3.002, -6.754], [0.994, 4.33, -6.735], [-1.506, 8.602, -6.7], [0.746, 9.919, -6.721], [2.468, 7.201, -5.856], [0.012, 11.524, -5.926], [0.018, 2.848, -5.907], [2.494, 4.313, -5.284], [-0.021, 8.655, -5.269], [5.016, -0.009, -5.347], [-0.747, 4.186, -4.514], [1.733, 5.88, -4.49], [-0.976, 7.186, -4.506], [1.724, 8.507, -4.499], [-0.768, 10.228, -4.499], [1.523, 11.519, -4.553], [-0.731, 12.834, -4.546], [4.228, 1.542, -4.546], [1.514, 2.855, -4.532], [0.0, 5.755, -3.657], [2.492, 10.072, -3.657], [2.492, 1.439, -3.657], [2.492, 7.194, -3.064], [0.0, 11.511, -3.064], [0.0, 2.878, -3.064], [3.249, 8.761, -2.24], [0.757, 7.066, -2.24], [3.471, 5.755, -2.24], [3.249, 0.128, -2.24], [-1.736, 11.382, -2.24], [0.979, 10.072, -2.24], [0.757, 4.445, -2.24], [3.249, 2.75, -2.24], [0.979, 1.439, -2.24], [0.0, 8.633, -1.417], [0.0, 0.0, -1.417], [2.492, 4.316, -1.417], [0.0, 5.755, -0.823], [2.492, 10.072, -0.823], [2.492, 1.439, -0.823], [1.736, 5.627, 0.0], [-0.757, 7.322, 0.0], [1.513, 8.633, 0.0], [-0.757, 9.944, 0.0], [1.736, 11.639, 0.0], [-0.979, 12.95, 0.0], [4.228, 1.311, 0.0], [1.736, 3.006, 0.0], [4.005, 4.316, 0.0], [2.492, 7.194, 0.823], [0.0, 11.511, 0.823], [0.0, 2.878, 0.823], [0.0, 8.633, 1.417], [2.492, 12.95, 1.417], [2.492, 4.316, 1.417], [0.757, 10.2, 2.24], [3.249, 8.505, 2.24], [0.979, 7.194, 2.24], [0.757, 1.567, 2.24], [0.757, 12.821, 2.24], [-1.513, 11.511, 2.24], [3.249, 5.884, 2.24], [0.757, 4.188, 2.24], [3.471, 2.878, 2.24], [2.492, 10.072, 3.064], [2.492, 1.439, 3.064], [0.0, 5.755, 3.064], [2.492, 7.194, 3.657], [0.0, 11.511, 3.657], [0.0, 2.878, 3.657], [-0.753, 7.072, 4.491], [1.735, 8.768, 4.49], [-0.978, 10.075, 4.495], [1.733, 11.381, 4.492], [1.735, 0.126, 4.49], [4.009, 1.429, 4.498], [1.738, 2.743, 4.482], [-0.758, 4.441, 4.483], [1.508, 5.762, 4.474], [0.005, 8.648, 5.319], [2.493, 12.921, 5.306], [2.489, 4.332, 5.259], [2.496, 10.064, 5.921], [2.494, 1.401, 5.877], [-0.005, 5.804, 5.895], [0.962, 4.316, 6.676], [0.746, 1.318, 6.706], [0.797, 7.33, 6.741], [-1.527, 8.618, 6.758], [-1.72, 11.627, 6.761], [3.259, 5.627, 6.739], [0.767, 9.981, 6.78], [3.223, 2.984, 6.742], [3.455, -0.0, 6.791], [-0.005, 2.884, 7.442], [2.509, 7.188, 7.738], [-0.008, 11.509, 7.768], [0.018, 8.636, 8.102], [2.469, 4.316, 8.057], [2.48, 12.953, 8.1], [1.753, 5.794, 8.922], [-0.839, 12.868, 8.964], [1.437, 2.905, 8.93], [-0.919, 7.247, 8.986], [-0.79, 4.196, 8.966], [-0.713, 10.13, 9.022], [1.682, 8.496, 9.042], [4.21, 1.615, 9.003], [1.567, 11.58, 9.058], [2.53, 10.049, 9.548], [0.041, 5.832, 9.598], [2.434, 1.412, 9.645], [-0.046, 3.002, 10.392], [1.665, 11.404, 11.468], [1.736, 8.446, 11.489], [4.384, 1.081, 11.621], [1.174, 5.175, 11.705], [3.636, 4.617, 11.762], [-0.733, 10.005, 11.706], [-0.725, 7.303, 11.708], [-0.698, 12.7, 11.784], [1.874, 2.467, 11.824], [3.015, 8.902, 13.524], [0.391, 11.29, 13.616], [-0.033, 5.996, 13.641], [0.142, 3.413, 13.65], [0.671, 0.954, 13.689], [-2.147, 11.414, 13.689], [0.498, 8.605, 13.725], [2.481, 6.485, 13.622], [3.091, 1.097, 13.816], [2.659, 3.764, 13.817], [1.474, 7.471, 15.864], [-1.058, 4.882, 15.716], [1.71, 12.657, 15.783], [-0.834, 10.072, 15.559], [1.61, 2.318, 15.69], [1.423, 4.928, 15.558], [4.116, 2.31, 15.864], [1.657, 10.052, 15.719], [-1.025, 7.484, 15.684], [-0.78, 12.644, 15.628], [0.203, 6.29, 17.691], [2.889, 3.514, 17.707], [0.479, 11.378, 17.615], [2.729, 8.686, 17.664], [0.353, 1.039, 17.669], [2.697, 6.055, 17.705], [0.406, 3.727, 17.7], [-2.009, 11.321, 17.682], [0.222, 8.858, 17.671], [2.819, 0.956, 17.683], [1.488, 7.471, 19.613], [-0.956, 4.878, 19.72], [1.65, 12.663, 19.601], [-0.95, 10.048, 19.754], [1.647, 2.305, 19.672], [1.538, 4.897, 19.828], [4.138, 2.29, 19.525], [1.552, 10.054, 19.604], [-1.005, 7.469, 19.576], [-0.835, 12.664, 19.723], [0.33, 6.069, 21.656], [2.741, 3.704, 21.669], [0.339, 11.32, 21.459], [2.634, 8.873, 21.683], [0.602, 0.915, 21.649], [2.828, 6.415, 21.735], [0.248, 3.378, 21.675], [-2.217, 11.395, 21.632], [0.204, 8.611, 21.652], [3.094, 1.264, 21.759]]}, "structure_relaxed_in_r2scan": {"lattice_angstrom": [[4.984, 0.0, 0.0], [-2.492, 12.95, 0.0], [-1.219, 1.296, 37.504]], "species": ["Rh", "Rh", "Rh", "Rh", "Rh", "Rh", "Rh", "Rh", "Rh", "Rh", "V", "Rh", "Rh", "Rh", "Rh", "Rh", "V", "V", "V", "V", "V", "Ga", "Ga", "Ga", "O", "O", "O", "O", "O", "O", "O", "O", "O", "Ga", "Ga", "Ga", "Ga", "Ga", "Ga", "O", "O", "O", "O", "O", "O", "O", "O", "O", "Ga", "Ga", "Ga", "Ga", "Ga", "Ga", "O", "O", "O", "O", "O", "O", "O", "O", "O", "Ga", "Ga", "Ga", "Ga", "Ga", "Ga", "O", "O", "O", "O", "O", "O", "O", "O", "O", "Ga", "Ga", "Ga", "Ga", "Ga", "Ga", "O", "O", "O", "O", "O", "O", "O", "O", "O", "Ga", "Ga", "Ga", "Ga", "Ga", "Ga", "O", "O", "O", "O", "O", "O", "O", "O", "O", "Ga", "Ga", "Ga", "Ga", "Ga", "Ga", "O", "O", "O", "O", "O", "O", "O", "O", "O", "Ga", "Ga", "Ga", "Ga", "Ga", "Ga", "O", "O", "O", "O", "O", "O", "O", "O", "O", "Ga", "Ga", "Ga", "Ga", "Ga", "Ga", "O", "O", "O", "O", "O", "O", "O", "O", "O", "Ga", "Ga", "Ga", "V", "Rh", "Rh", "Rh", "Rh", "Rh", "Rh", "Rh", "Rh", "Rh", "V", "V", "V", "Rh", "V", "Rh", "Rh", "Rh", "Rh", "V", "Rh", "Rh", "Rh", "Rh", "Rh", "Rh", "Rh", "Rh", "Rh", "Rh", "V", "V", "V", "V", "V", "Rh", "Rh", "Rh", "Rh", "Rh", "Rh", "Rh", "Rh", "Rh", "Rh", "Rh", "Rh", "Rh", "Rh", "Rh", "V", "V", "V", "V", "V", "Rh", "Rh", "Rh", "Rh", "Rh"], "cartesian_positions_angstrom": [[0.295, 3.539, -14.08], [0.634, 11.126, -14.136], [2.784, 3.576, -14.022], [0.092, 8.545, -14.011], [2.685, 6.262, -13.819], [2.581, 9.072, -13.887], [-1.844, 11.7, -13.775], [2.423, 0.775, -13.706], [0.219, 5.982, -13.209], [4.861, 1.174, -13.127], [-1.207, 7.59, -12.111], [-0.707, 10.116, -11.914], [1.677, 2.596, -11.81], [1.344, 12.005, -11.811], [1.307, 8.019, -11.744], [4.119, 3.869, -11.764], [1.923, 5.264, -11.565], [-1.264, 12.889, -11.499], [3.505, 1.366, -11.049], [2.397, 9.996, -10.546], [-0.161, 5.773, -10.505], [2.55, 7.239, -9.747], [0.021, 11.302, -9.776], [0.165, 2.973, -9.703], [1.634, 5.595, -9.338], [-0.999, 12.894, -9.421], [4.043, 1.386, -9.14], [-1.024, 9.968, -8.921], [-0.713, 7.028, -8.885], [1.714, 11.254, -8.912], [1.746, 8.724, -8.856], [-0.706, 4.491, -8.846], [1.751, 2.77, -8.798], [2.48, 12.882, -8.22], [2.505, 4.335, -8.124], [0.009, 8.599, -8.086], [2.506, 1.496, -7.626], [2.494, 10.03, -7.529], [-0.068, 5.735, -7.466], [0.921, 12.95, -6.88], [0.752, 1.266, -6.804], [0.77, 7.27, -6.727], [3.189, 5.63, -6.709], [-1.731, 11.641, -6.756], [3.29, 2.996, -6.719], [0.987, 4.343, -6.695], [-1.509, 8.612, -6.665], [0.746, 9.923, -6.68], [2.472, 7.198, -5.858], [0.009, 11.526, -5.919], [0.022, 2.85, -5.913], [2.497, 4.311, -5.285], [-0.018, 8.652, -5.271], [5.014, -0.005, -5.343], [-0.751, 4.184, -4.485], [1.738, 5.881, -4.468], [-0.978, 7.19, -4.478], [1.724, 8.503, -4.474], [-0.764, 10.22, -4.472], [1.521, 11.523, -4.524], [-0.739, 12.829, -4.512], [4.233, 1.547, -4.518], [1.512, 2.861, -4.506], [0.0, 5.755, -3.657], [2.492, 10.072, -3.657], [2.492, 1.439, -3.657], [2.492, 7.194, -3.064], [0.0, 11.511, -3.064], [0.0, 2.878, -3.064], [3.249, 8.761, -2.24], [0.757, 7.066, -2.24], [3.471, 5.755, -2.24], [3.249, 0.128, -2.24], [-1.736, 11.382, -2.24], [0.979, 10.072, -2.24], [0.757, 4.445, -2.24], [3.249, 2.75, -2.24], [0.979, 1.439, -2.24], [0.0, 8.633, -1.417], [0.0, 0.0, -1.417], [2.492, 4.316, -1.417], [0.0, 5.755, -0.823], [2.492, 10.072, -0.823], [2.492, 1.439, -0.823], [1.736, 5.627, 0.0], [-0.757, 7.322, 0.0], [1.513, 8.633, 0.0], [-0.757, 9.944, 0.0], [1.736, 11.639, 0.0], [-0.979, 12.95, 0.0], [4.228, 1.311, 0.0], [1.736, 3.006, 0.0], [4.005, 4.316, 0.0], [2.492, 7.194, 0.823], [0.0, 11.511, 0.823], [0.0, 2.878, 0.823], [0.0, 8.633, 1.417], [2.492, 12.95, 1.417], [2.492, 4.316, 1.417], [0.757, 10.2, 2.24], [3.249, 8.505, 2.24], [0.979, 7.194, 2.24], [0.757, 1.567, 2.24], [0.757, 12.821, 2.24], [-1.513, 11.511, 2.24], [3.249, 5.884, 2.24], [0.757, 4.188, 2.24], [3.471, 2.878, 2.24], [2.492, 10.072, 3.064], [2.492, 1.439, 3.064], [0.0, 5.755, 3.064], [2.492, 7.194, 3.657], [0.0, 11.511, 3.657], [0.0, 2.878, 3.657], [-0.75, 7.071, 4.468], [1.734, 8.769, 4.468], [-0.979, 10.073, 4.476], [1.735, 11.384, 4.471], [1.735, 0.124, 4.474], [4.008, 1.424, 4.476], [1.742, 2.745, 4.459], [-0.763, 4.442, 4.455], [1.508, 5.761, 4.453], [0.005, 8.646, 5.316], [2.492, 12.921, 5.308], [2.49, 4.332, 5.259], [2.496, 10.061, 5.926], [2.492, 1.401, 5.88], [-0.001, 5.799, 5.895], [0.965, 4.307, 6.632], [0.739, 1.316, 6.683], [0.798, 7.332, 6.708], [-1.527, 8.61, 6.732], [-1.716, 11.628, 6.736], [3.261, 5.626, 6.708], [0.758, 9.98, 6.742], [3.234, 2.977, 6.71], [3.457, -0.003, 6.765], [-0.001, 2.891, 7.46], [2.508, 7.184, 7.74], [-0.004, 11.504, 7.761], [0.018, 8.623, 8.086], [2.478, 4.307, 8.036], [2.481, 12.956, 8.09], [1.744, 5.788, 8.864], [-0.831, 12.866, 8.941], [1.435, 2.902, 8.878], [-0.909, 7.227, 8.967], [-0.783, 4.169, 8.919], [-0.727, 10.118, 8.976], [1.685, 8.505, 8.991], [4.224, 1.593, 9.015], [1.571, 11.57, 9.011], [2.518, 10.053, 9.545], [0.042, 5.796, 9.58], [2.428, 1.43, 9.626], [-0.03, 2.998, 10.415], [1.559, 11.389, 11.486], [1.76, 8.488, 11.53], [4.295, 1.08, 11.597], [1.143, 5.191, 11.704], [3.618, 4.64, 11.765], [-0.827, 10.031, 11.69], [-0.72, 7.327, 11.713], [-0.764, 12.717, 11.732], [1.882, 2.512, 11.793], [3.014, 8.876, 13.569], [0.373, 11.354, 13.661], [-0.001, 6.011, 13.673], [0.153, 3.411, 13.588], [0.561, 0.952, 13.666], [-2.148, 11.386, 13.639], [0.452, 8.673, 13.7], [2.462, 6.509, 13.543], [2.968, 1.082, 13.776], [2.708, 3.792, 13.868], [1.515, 7.486, 15.826], [-0.99, 4.882, 15.746], [1.668, 12.658, 15.71], [-0.87, 10.077, 15.608], [1.578, 2.322, 15.635], [1.486, 4.951, 15.555], [4.085, 2.31, 15.795], [1.62, 10.069, 15.694], [-0.989, 7.474, 15.59], [-0.828, 12.648, 15.63], [0.258, 6.29, 17.696], [2.865, 3.507, 17.666], [0.408, 11.366, 17.57], [2.758, 8.707, 17.648], [0.342, 1.059, 17.664], [2.75, 6.095, 17.682], [0.385, 3.701, 17.672], [-2.085, 11.366, 17.655], [0.25, 8.827, 17.647], [2.821, 0.958, 17.648], [1.524, 7.484, 19.608], [-0.949, 4.885, 19.697], [1.614, 12.685, 19.603], [-0.942, 10.06, 19.696], [1.635, 2.303, 19.648], [1.548, 4.905, 19.78], [4.117, 2.303, 19.511], [1.552, 10.072, 19.538], [-0.967, 7.474, 19.578], [-0.863, 12.667, 19.667], [0.341, 6.081, 21.647], [2.764, 3.698, 21.644], [0.326, 11.34, 21.444], [2.669, 8.867, 21.609], [0.529, 0.913, 21.589], [2.848, 6.406, 21.712], [0.283, 3.402, 21.645], [-2.23, 11.387, 21.597], [0.236, 8.659, 21.635], [3.03, 1.293, 21.77]]}}, {"contact_face": "(111)", "contact_strains_percent": [-6.6, -6.6], "area_angstrom2": 43.0, "formula": "Ga44O66Rh34V12", "electron_barrier_eV": 0.91, "hole_barrier_eV": 3.72, "interface_energy_J_per_m2": 0.42, "rough_electron_barriers_at_the_semiconductors_upper_and_lower_faces_from_the_field_in_its_middle_eV": [0.96, 0.86], "k_mesh": [6, 4, 1], "largest_force_eV_per_angstrom": 0.092, "relaxation_settled": true, "thickest_mixed_layer_angstrom": 0.0, "contact_atoms": 46, "contact_atoms_over_3.6_angstrom_from_the_semiconductors": 30, "structure_from_the_learned_potential": {"lattice_angstrom": [[4.984, 0.0, 0.0], [0.0, 8.633, 0.0], [2.501, 0.868, 39.935]], "species": ["V", "Rh", "Rh", "Rh", "Rh", "V", "Rh", "Rh", "Rh", "Rh", "Rh", "Rh", "Rh", "V", "V", "Ga", "Ga", "O", "O", "O", "O", "O", "O", "Ga", "Ga", "Ga", "Ga", "O", "O", "O", "O", "O", "O", "Ga", "Ga", "Ga", "Ga", "O", "O", "O", "O", "O", "O", "Ga", "Ga", "Ga", "Ga", "O", "O", "O", "O", "O", "O", "Ga", "Ga", "Ga", "Ga", "O", "O", "O", "O", "O", "O", "Ga", "Ga", "Ga", "Ga", "O", "O", "O", "O", "O", "O", "Ga", "Ga", "Ga", "Ga", "O", "O", "O", "O", "O", "O", "Ga", "Ga", "Ga", "Ga", "O", "O", "O", "O", "O", "O", "Ga", "Ga", "Ga", "Ga", "O", "O", "O", "O", "O", "O", "Ga", "Ga", "Ga", "Ga", "O", "O", "O", "O", "O", "O", "Ga", "Ga", "Ga", "Ga", "O", "O", "O", "O", "O", "O", "Ga", "Ga", "V", "V", "Rh", "Rh", "Rh", "Rh", "Rh", "Rh", "Rh", "V", "Rh", "Rh", "Rh", "Rh", "V", "V", "V", "Rh", "Rh", "Rh", "Rh", "Rh", "Rh", "V", "V", "Rh", "Rh", "Rh", "Rh", "Rh", "Rh"], "cartesian_positions_angstrom": [[0.365, 4.838, -16.546], [3.435, 6.472, -17.311], [2.933, 3.967, -16.689], [2.268, 1.452, -16.28], [0.919, 7.248, -16.33], [3.49, -0.565, -15.498], [4.76, 2.174, -15.853], [2.165, 5.827, -14.46], [1.725, 3.188, -14.318], [4.198, 4.205, -14.277], [1.02, 0.392, -14.16], [4.592, 6.756, -13.921], [3.446, 1.227, -13.767], [5.118, 2.746, -12.683], [2.337, 7.419, -12.803], [2.532, 4.362, -12.151], [4.916, 8.619, -11.985], [3.483, 2.877, -11.273], [0.765, 4.175, -11.294], [3.266, 5.915, -11.289], [0.766, 1.569, -11.164], [0.978, 7.164, -11.274], [3.177, 8.532, -11.216], [4.971, 5.719, -10.417], [2.5, 1.483, -10.34], [-0.003, 2.881, -9.779], [2.493, 7.182, -9.805], [1.738, 2.766, -8.986], [4.215, 4.448, -9.016], [4.005, 1.44, -8.988], [1.729, 0.127, -8.99], [4.243, 7.071, -9.024], [1.507, 5.736, -9.032], [2.488, 4.324, -8.132], [0.003, -0.004, -8.135], [0.002, 5.759, -7.557], [2.493, 1.436, -7.521], [0.973, 4.316, -6.757], [3.247, 5.636, -6.766], [3.479, -0.007, -6.751], [0.765, 7.322, -6.762], [3.254, 3.013, -6.751], [0.752, 1.313, -6.75], [-0.0, 2.882, -5.898], [2.492, 7.194, -5.897], [4.986, -0.002, -5.296], [2.49, 4.317, -5.3], [1.739, 8.51, -4.504], [4.222, 1.567, -4.506], [1.513, 2.871, -4.507], [4.231, 4.192, -4.509], [1.733, 5.886, -4.511], [4.006, 7.187, -4.506], [2.492, 1.439, -3.657], [0.0, 5.755, -3.657], [0.0, 2.878, -3.064], [2.492, 7.194, -3.064], [0.757, 4.445, -2.24], [3.249, 2.75, -2.24], [0.979, 1.439, -2.24], [3.249, 0.128, -2.24], [0.757, 7.066, -2.24], [3.471, 5.755, -2.24], [2.492, 4.316, -1.417], [0.0, 0.0, -1.417], [2.492, 1.439, -0.823], [0.0, 5.755, -0.823], [4.228, 1.311, 0.0], [1.736, 3.006, 0.0], [4.005, 4.316, 0.0], [1.736, 5.627, 0.0], [4.228, 7.322, 0.0], [1.513, 8.633, 0.0], [0.0, 2.878, 0.823], [2.492, 7.194, 0.823], [2.492, 4.316, 1.417], [4.984, 8.633, 1.417], [3.249, 5.884, 2.24], [0.757, 4.188, 2.24], [3.471, 2.878, 2.24], [0.757, 1.567, 2.24], [3.249, 8.505, 2.24], [0.979, 7.194, 2.24], [0.0, 5.755, 3.064], [2.492, 1.439, 3.064], [0.0, 2.878, 3.657], [2.492, 7.194, 3.657], [1.734, 2.748, 4.501], [4.233, 4.442, 4.508], [1.514, 5.759, 4.504], [4.223, 7.064, 4.504], [1.738, 0.125, 4.503], [4.006, 1.447, 4.507], [2.491, 4.316, 5.299], [4.983, 8.634, 5.296], [0.001, 5.752, 5.896], [2.489, 1.443, 5.896], [0.755, 7.318, 6.746], [0.76, 1.318, 6.753], [3.472, 0.01, 6.749], [3.253, 5.624, 6.748], [0.976, 4.318, 6.755], [3.244, 2.999, 6.763], [2.493, 7.198, 7.524], [-0.001, 2.877, 7.553], [2.49, 4.311, 8.134], [4.989, 8.638, 8.126], [1.727, 8.509, 8.987], [4.011, 7.2, 8.987], [1.742, 5.872, 8.994], [4.244, 1.563, 9.012], [4.22, 4.186, 9.01], [1.503, 2.892, 9.027], [2.496, 1.45, 9.795], [-0.0, 5.752, 9.787], [2.501, 7.162, 10.345], [4.968, 2.903, 10.409], [3.184, 0.118, 11.197], [0.777, 7.054, 11.189], [3.252, 2.721, 11.263], [0.969, 1.462, 11.282], [3.498, 5.766, 11.253], [0.754, 4.448, 11.288], [4.938, -0.008, 11.964], [2.536, 4.285, 12.103], [5.087, 5.829, 12.719], [2.336, 1.237, 12.794], [3.522, 7.614, 13.759], [4.509, 1.695, 13.993], [1.116, 8.278, 14.246], [2.081, 2.876, 14.377], [4.316, 4.254, 14.219], [1.869, 5.533, 14.236], [-0.228, 6.363, 15.727], [3.345, 0.553, 15.656], [1.189, 1.456, 16.372], [2.246, 7.028, 16.368], [0.667, 4.017, 16.499], [3.638, 2.354, 17.275], [3.2, 4.713, 16.654], [0.716, 6.004, 18.088], [3.091, 1.882, 19.769], [4.496, 4.1, 19.3], [2.395, 8.748, 18.408], [3.221, 6.324, 18.761], [0.524, 1.689, 19.136], [2.001, 3.868, 18.757], [4.802, 8.246, 17.5], [2.77, 7.851, 20.916], [0.744, 3.191, 21.262], [1.661, 5.463, 20.812], [4.415, 0.925, 21.518], [0.49, 7.757, 19.978], [3.255, 3.514, 21.738], [4.159, 5.909, 21.26], [1.907, 1.232, 22.168]]}, "structure_relaxed_in_r2scan": {"lattice_angstrom": [[4.984, 0.0, 0.0], [0.0, 8.633, 0.0], [2.508, 0.804, 39.901]], "species": ["V", "Rh", "Rh", "Rh", "Rh", "V", "Rh", "Rh", "Rh", "Rh", "Rh", "Rh", "Rh", "V", "V", "Ga", "Ga", "O", "O", "O", "O", "O", "O", "Ga", "Ga", "Ga", "Ga", "O", "O", "O", "O", "O", "O", "Ga", "Ga", "Ga", "Ga", "O", "O", "O", "O", "O", "O", "Ga", "Ga", "Ga", "Ga", "O", "O", "O", "O", "O", "O", "Ga", "Ga", "Ga", "Ga", "O", "O", "O", "O", "O", "O", "Ga", "Ga", "Ga", "Ga", "O", "O", "O", "O", "O", "O", "Ga", "Ga", "Ga", "Ga", "O", "O", "O", "O", "O", "O", "Ga", "Ga", "Ga", "Ga", "O", "O", "O", "O", "O", "O", "Ga", "Ga", "Ga", "Ga", "O", "O", "O", "O", "O", "O", "Ga", "Ga", "Ga", "Ga", "O", "O", "O", "O", "O", "O", "Ga", "Ga", "Ga", "Ga", "O", "O", "O", "O", "O", "O", "Ga", "Ga", "V", "V", "Rh", "Rh", "Rh", "Rh", "Rh", "Rh", "Rh", "V", "Rh", "Rh", "Rh", "Rh", "V", "V", "V", "Rh", "Rh", "Rh", "Rh", "Rh", "Rh", "V", "V", "Rh", "Rh", "Rh", "Rh", "Rh", "Rh"], "cartesian_positions_angstrom": [[0.334, 4.836, -16.5], [3.453, 6.541, -17.211], [2.944, 4.01, -16.665], [2.261, 1.494, -16.278], [0.945, 7.314, -16.336], [3.501, -0.484, -15.434], [4.765, 2.241, -15.851], [2.179, 5.865, -14.476], [1.657, 3.259, -14.292], [4.144, 4.228, -14.226], [1.025, 0.416, -14.139], [4.605, 6.753, -13.94], [3.476, 1.391, -13.735], [5.189, 2.695, -12.66], [2.239, 7.467, -12.843], [2.566, 4.355, -12.103], [4.872, 8.613, -12.0], [3.476, 2.871, -11.196], [0.79, 4.16, -11.237], [3.274, 5.895, -11.22], [0.744, 1.556, -11.111], [0.981, 7.178, -11.256], [3.174, 8.514, -11.189], [4.989, 5.716, -10.409], [2.494, 1.464, -10.315], [-0.011, 2.884, -9.776], [2.505, 7.169, -9.824], [1.729, 2.751, -8.939], [4.228, 4.445, -8.965], [4.003, 1.436, -8.942], [1.74, 0.107, -8.951], [4.24, 7.069, -8.984], [1.511, 5.743, -8.992], [2.491, 4.319, -8.136], [0.006, -0.009, -8.137], [0.0, 5.759, -7.558], [2.495, 1.43, -7.517], [0.978, 4.321, -6.725], [3.248, 5.629, -6.733], [3.473, -0.01, -6.711], [0.758, 7.318, -6.725], [3.25, 3.006, -6.712], [0.76, 1.304, -6.708], [0.004, 2.88, -5.895], [2.49, 7.187, -5.895], [4.982, -0.003, -5.298], [2.494, 4.316, -5.304], [1.735, 8.505, -4.481], [4.225, 1.567, -4.481], [1.516, 2.879, -4.481], [4.228, 4.19, -4.482], [1.736, 5.88, -4.48], [4.006, 7.191, -4.479], [2.492, 1.439, -3.657], [0.0, 5.755, -3.657], [0.0, 2.878, -3.064], [2.492, 7.194, -3.064], [0.757, 4.445, -2.24], [3.249, 2.75, -2.24], [0.979, 1.439, -2.24], [3.249, 0.128, -2.24], [0.757, 7.066, -2.24], [3.471, 5.755, -2.24], [2.492, 4.316, -1.417], [0.0, 0.0, -1.417], [2.492, 1.439, -0.823], [0.0, 5.755, -0.823], [4.228, 1.311, 0.0], [1.736, 3.006, 0.0], [4.005, 4.316, 0.0], [1.736, 5.627, 0.0], [4.228, 7.322, 0.0], [1.513, 8.633, 0.0], [0.0, 2.878, 0.823], [2.492, 7.194, 0.823], [2.492, 4.316, 1.417], [4.984, 8.633, 1.417], [3.249, 5.884, 2.24], [0.757, 4.188, 2.24], [3.471, 2.878, 2.24], [0.757, 1.567, 2.24], [3.249, 8.505, 2.24], [0.979, 7.194, 2.24], [0.0, 5.755, 3.064], [2.492, 1.439, 3.064], [0.0, 2.878, 3.657], [2.492, 7.194, 3.657], [1.735, 2.754, 4.479], [4.226, 4.443, 4.483], [1.513, 5.755, 4.48], [4.225, 7.068, 4.478], [1.734, 0.127, 4.478], [4.005, 1.441, 4.479], [2.49, 4.318, 5.305], [4.983, 8.635, 5.298], [-0.003, 5.754, 5.898], [2.488, 1.444, 5.896], [0.755, 7.323, 6.711], [0.753, 1.318, 6.717], [3.469, 0.006, 6.715], [3.244, 5.628, 6.718], [0.975, 4.314, 6.723], [3.245, 3.005, 6.729], [2.488, 7.201, 7.532], [-0.002, 2.877, 7.553], [2.487, 4.316, 8.14], [4.98, 8.635, 8.131], [1.721, 8.518, 8.952], [4.003, 7.191, 8.951], [1.726, 5.876, 8.962], [4.239, 1.567, 8.973], [4.22, 4.192, 8.97], [1.507, 2.884, 8.986], [2.502, 1.453, 9.806], [-0.011, 5.752, 9.815], [2.485, 7.163, 10.338], [4.972, 2.909, 10.392], [3.18, 0.124, 11.149], [0.762, 7.054, 11.171], [3.256, 2.741, 11.207], [0.973, 1.457, 11.251], [3.486, 5.764, 11.213], [0.745, 4.454, 11.254], [4.916, -0.012, 11.924], [2.531, 4.281, 12.066], [5.062, 5.814, 12.788], [2.245, 1.24, 12.832], [3.597, 7.584, 13.729], [4.456, 1.61, 13.983], [1.17, 8.28, 14.222], [2.056, 2.912, 14.343], [4.368, 4.16, 14.255], [1.926, 5.557, 14.167], [-0.15, 6.307, 15.696], [3.382, 0.504, 15.71], [1.185, 1.44, 16.31], [2.314, 6.976, 16.32], [0.702, 3.99, 16.598], [3.64, 2.333, 17.22], [3.265, 4.707, 16.647], [0.741, 6.06, 18.084], [3.134, 1.843, 19.708], [4.589, 4.185, 19.303], [2.356, 8.771, 18.344], [3.163, 6.36, 18.81], [0.522, 1.726, 19.083], [2.106, 3.854, 18.783], [4.796, 8.231, 17.5], [2.756, 7.853, 20.916], [0.782, 3.154, 21.246], [1.647, 5.436, 20.823], [4.423, 0.91, 21.472], [0.53, 7.735, 19.994], [3.307, 3.531, 21.701], [4.143, 5.965, 21.309], [1.926, 1.244, 22.174]]}}], "notes_on_the_results": {"notes": ["at electron barriers under 0.27 eV the Fermi level is inside r²SCAN's own conduction band, whose electrons may hold the barrier up", "the search could add or remove atoms at the chemical potentials given, as if from a reservoir, and the interface energy includes what that gained; had the two crystals been their only source, with pure elements left over, the same cells would give 1.43 J/m², or less if those elements reacted in turn", "in cell 2 the thin contact has sheared, changed its structure or lost its order, as most atoms in its middle have left its crystal's sites, and the interface energy includes what that gained"]}, "run_times": ["structure search with the learned potential PET-MAD, 3 runs (145 to 216 atoms): 767 to 1,562 s each on 16 vCPUs (AMD EPYC).", "r²SCAN relaxation in our DFT code, 2 runs (156 to 216 atoms): 403 to 968 s each on 16 vCPUs (AMD EPYC).", "r²SCAN single point in our DFT code (216 atoms): 1,386 s on 16 vCPUs (Intel Xeon).", "r²SCAN single point in our DFT code (156 atoms): 296 s on 16 vCPUs (Intel Xeon)."]}